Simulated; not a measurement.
{"formula": "CuAuSe4", "space_group": "P2_1/m", "property": "Seebeck coefficient against doping and temperature", "of": {"carriers": "holes"}, "method": {"name": "Boltzmann equation at a constant relaxation time, on r²SCAN's bands with spin–orbit coupling", "program": "The DFT code and BoltzTraP2 26.3.1", "known_error": "In our tests on six undoped semimetals at 300 K, it had the wrong sign in four, and missed the measured coefficients by 9 to 177 μV/K. In later tests with the DFT code on ScAs and WSi₂, whose bands overlap by over 1 eV, it had the right signs, and missed their small coefficients by up to 7 μV/K. In our tests on 18 doped crystals with gaps under 1 eV in r²SCAN, it missed 76 measured coefficients by 24 μV/K in the median, and nine in ten by under 100. Our checks add no k-points between the lines that a note describes, so a value can occasionally be off by several times what they show, above all where many bands cross near an edge, as in a supercell."}, "notes": ["The undoped values hang on the gap, and the coefficient above all on the assumption that electrons and holes have the same relaxation time.", "Each mass is that of one parabolic band with as many holes and the same conductivity or Seebeck coefficient. Those are of the holes alone, and count the undoped crystal's own among them.", "The values without an axis are for grains of all orientations side by side. In so low a symmetry the axes are the conductivity's principal ones, which are found anew at each doping and temperature.", "While one sign of carrier conducts, the coefficient depends on how the relaxation time changes with energy, and not on its length. The second set of values has scattering in proportion to the density of states, which in doped crystals missed measurements by more, nearly always falling short, and sometimes had the wrong sign.", "The highest power factor is sought among the dopings of 10¹⁷ to 10²¹ per cm³ that give the coefficient the carriers' own sign, and leave the Fermi level within 0.5 eV of the gap.", "Doping only moves the Fermi level in the static crystal's bands, which is crude at 10²¹ per cm³. Phonon drag and polarons are left out, and whether the crystal can be so doped or so heated isn't calculated.", "The remaining notes are on the crystal's structure and ground state.", "r²SCAN puts Cu's and Ag's filled d levels too high, so such a compound's gap is typically 0.6 to 1.1 eV too narrow, and can close."], "caution": "Some of these results are doubtful; see the notes after them.", "structure": {"cell": {"a": 4.488, "b": 7.453, "c": 8.124, "beta": 93.62}, "sites": [["Cu", "2e", 0.4605, 0.25, 0.3385], ["Au", "2a", 0, 0, 0], ["Se", "2e", 0.5676, 0.25, 0.632], ["Se", "2e", 0.6541, 0.25, 0.0675], ["Se", "4f", 0.1038, 0.4995, 0.3054]], "relaxed_in": "r²SCAN", "starting_structure": "a measured one from the Crystallography Open Database"}, "values": {"net_doping_per_cm3": [1e+18, 1e+19, 1e+20, 1e+21], "seebeck_coefficient_microvolt_per_K": {"300 K": [null, 246, 102, 35], "600 K": [-36, 47, 169, 73], "900 K": [-37, -12, 152, 107]}, "seebeck_coefficient_with_scattering_by_density_of_states_microvolt_per_K": {"300 K": [null, 196, 61, -9], "600 K": [-104, -51, 96, -6], "900 K": [-91, -81, 31, 8]}, "seebeck_coefficient_by_axis_microvolt_per_K": {"best conducting": {"300 K": [null, 256, 93, 37], "600 K": [-175, -93, 167, 73], "900 K": [-158, -142, 205, 105]}, "second": {"300 K": [322, 248, 102, 28], "600 K": [202, 232, 166, 57], "900 K": [158, 176, 119, 85]}, "third": {"300 K": [null, 191, 134, 40], "600 K": [11, 52, 183, 94], "900 K": [32, 53, 112, 139]}}, "conductivity_over_relaxation_time_1e18_per_ohm_m_s": {"300 K": [0.17, 0.51, 4.6, 33], "600 K": [1.4, 1.4, 4.4, 31], "900 K": [3.5, 3.5, 4.8, 27]}, "conductivity_over_relaxation_time_by_axis_1e18_per_ohm_m_s": {"best conducting": {"300 K": [0.23, 0.8, 6.9, 42], "600 K": [2.1, 1.8, 6.2, 40], "900 K": [5.6, 5.2, 5.9, 35]}, "second": {"300 K": [0.17, 0.55, 5.1, 33], "600 K": [1.0, 1.3, 4.8, 30], "900 K": [2.6, 2.7, 5.1, 25]}, "third": {"300 K": [0.12, 0.18, 1.9, 24], "600 K": [0.99, 1.0, 2.3, 23], "900 K": [2.5, 2.5, 3.5, 21]}}, "undoped_seebeck_coefficient_microvolt_per_K": {"300 K": -70, "600 K": -46, "900 K": -40}, "undoped_seebeck_coefficient_with_scattering_by_density_of_states_microvolt_per_K": {"300 K": -152, "600 K": -109, "900 K": -92}, "undoped_seebeck_coefficient_by_axis_microvolt_per_K": {"best conducting": {"300 K": null, "600 K": -181, "900 K": -160}, "second": {"300 K": 289, "600 K": 196, "900 K": 156}, "third": {"300 K": null, "600 K": 4, "900 K": 29}}, "undoped_conductivity_over_relaxation_time_1e18_per_ohm_m_s": {"300 K": 0.18, "600 K": 1.4, "900 K": 3.5}, "undoped_conductivity_over_relaxation_time_by_axis_1e18_per_ohm_m_s": {"best conducting": {"300 K": null, "600 K": 2.2, "900 K": 5.6}, "second": {"300 K": 0.13, "600 K": 1.0, "900 K": 2.5}, "third": {"300 K": 0.12, "600 K": 0.99, "900 K": 2.5}}, "undoped_carriers_of_each_sign_per_cm3": {"300 K": 1.4e+18, "600 K": 1.2e+19, "900 K": 3.4e+19}, "fermi_level_below_the_valence_band_top_eV": {"300 K": [-0.06, -0.02, 0.08, 0.33], "600 K": [-0.08, -0.06, 0.06, 0.31], "900 K": [-0.09, -0.08, 0.01, 0.27]}, "conductivity_mass_in_electron_masses": {"300 K": [0.58, 0.58, 0.61, 0.85], "600 K": [0.62, 0.63, 0.65, 0.92], "900 K": [0.72, 0.72, 0.75, 1.0]}, "seebeck_mass_in_electron_masses": {"300 K": [null, 0.79, 0.79, 1.2], "600 K": [0.84, 0.84, 0.88, 1.3], "900 K": [0.96, 0.96, 1.0, 1.3]}, "highest_power_factor_over_relaxation_time_1e10_W_per_m_K2_s": {"300 K": null, "600 K": null, "900 K": 31}, "doping_at_that_power_factor_per_cm3": {"300 K": null, "600 K": null, "900 K": 1e+21}, "seebeck_coefficient_at_that_power_factor_microvolt_per_K": {"300 K": null, "600 K": null, "900 K": 109}, "with_a_coefficient_of_at_least_100_microvolt_per_K": {"highest_power_factor_over_relaxation_time_1e10_W_per_m_K2_s": {"600 K": 16}, "doping_at_that_power_factor_per_cm3": {"600 K": 4e+20}, "seebeck_coefficient_at_that_power_factor_microvolt_per_K": {"600 K": 100}}, "gap_of_these_bands_eV": 0.12}, "ground_state": {"method": "r²SCAN", "program": "dft", "energy_above_hull_meV_per_atom": 0, "magnetic_order": "none"}, "notes_on_the_results": {"notes": ["The undoped crystal's own electrons and holes change the coefficient by 10 μV/K or more up to 10¹⁹ per cm³ at 300 K, up to 10²⁰ at 600 K and up to 10²⁰ at 900 K, and the second set's often at heavier doping and lower temperature too. Those values, of which some even have their sign reversed, hang on the gap, and on giving electrons and holes the same relaxation time. r²SCAN usually makes a gap too narrow. HSE06 gives these bands a gap of 0.52 eV.", "The bands have a gap of 0.12 eV, against a gap of 0.11 eV without spin–orbit coupling. A narrow gap or an overlap can change much with the method, and these results with it.", "Within 0.3 eV of their top, the valence bands have maxima at the zone-boundary point k = (0.5, 0, −0.5) (one valley) and at the zone-boundary point k = (0.5, 0, −0.5) (one valley, 0.12 eV lower). Here k is in the reciprocal axes of the conventional cell. Valleys with a barrier of under 15 meV between them count as one. Where two bands cross, the interpolation can make the crossing look like a valley.", "The sums count the calculated bands' states within 1.2 eV of the band edges, with BoltzTraP2's limit on the Fermi function's argument (fd._FD_XMAX) set to 60. For the second set, our script finds the mean squared velocity at each energy in bins of 0.005 meV, on up to eight randomly shifted k-meshes.", "BoltzTraP2 interpolated the bands from 2,056 k-points that symmetry leaves distinct, and misses further points near the edges by about 1 meV. The crystal's lattice planes lie up to 8.1 Å apart, so each k-point near a band edge was put on a line of 16 across the zone, at right angles to those planes. As a check, the sums were repeated with lines of half as many, and with a Fourier series that is smoother from one line to the next, and on a coarser mesh of the interpolated bands, each time with other random shifts. That changes the given tables of Seebeck coefficients and conductivities by 5% or less, with a coefficient's size taken as at least 86 μV/K and at most 500. Any that it changes by over 5%, or doesn't give, is null, as is an axis's coefficient wherever its conductivity is. So is any mass or power factor that rests on one, or itself changes by over 10%, or whose best doping isn't settled."]}, "run_times": {"this_property": ["r²SCAN+SOC single point with band energies, 13 runs (12 atoms, 72 k-points): from 40 s (bands at 53 k-points) to 3.4 min (bands at 180 k-points) on 16 vCPUs, summing to 24 min.", "BoltzTraP2, band interpolation and Boltzmann transport, 3 runs (12 atoms, 9 bands): from 43 s to 80 s (both of those: 2,056 irreducible k-points) on 4 vCPUs (Intel Xeon), summing to 2.9 min.", "BoltzTraP2, band interpolation and Boltzmann transport (12 atoms, 9 bands, 2,056 irreducible k-points): 95 s on 16 vCPUs (AMD EPYC).", "BoltzTraP2, band interpolation and search for valleys (12 atoms, 9 bands, 446 irreducible k-points): 18 s on 4 vCPUs (AMD EPYC).", "Together these used 7.2 vCPU-hours."]}}